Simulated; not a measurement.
{"material": "amorphous SiO₂/largely crystalline HfO₂ with an oxide layer of 50% P and 50% U", "family": "dipole layers between amorphous silica and largely crystalline hafnia", "design": {"dopant": "U", "codopant": "P", "share": 50}, "added_cations_1e14_per_cm2": {"P": 3.63, "U": 3.63}, "method": "Learned potentials made this structure. NEP89 quenched the two films, and PET-MAD relaxed them, and then, with every mass set to 25 u, melted the middle of the stack at 5000 K, held it at 3200 K for 4.5 ps, cooled it to 1400 K in 9 ps and then to 100 K, and relaxed it. r²SCAN at 500 eV (PAW, Γ point, dipole correction) then relaxed it for up to 12 steps, towards 0.12 eV/Å. Atoms tagged 0 stayed where the potentials put them, and those tagged 2 moved as one body. The undoped stacks' and crystalline oxides' values were calculated beforehand in the DFT code, with the same PAW files. A threshold shift is the vacuum step of a blank, which is the same stack with a layer of HfO₂, less this stack's. In trials with P alone, no chain of bonds joined the silica to the hafnia in 3 of 16 cells. The shift of such a cell is that of two separate faces with the oxide between them, and not of a bonded gate stack.", "check_against_measurements": "This method missed its check: for six elements, differences between mean shifts were 0.32 V off, where 0.25 was allowed and predicting no change gives 0.44. That supports a large change's direction, and not its size. The other quantities are unchecked. No measured shift was compared for P. No measured shift was compared for U.", "limits": "There is no silicon channel, gate metal or fixed charge, and the layer was put at the interface by hand. The potentials have no explicit long-range electrostatics. PET-MAD's energies favour large dipoles more than r²SCAN's do, so it probably exaggerates differences between layers. The slab's free faces can set its gap. The melt's height is fixed by an assumed volume for each oxide, which the added thickness mostly repeats.", "note": "This is one small glass. Its step scatters from glass to glass by 0.6 to 1.2 V, depending on the layer, so only the mean of many is a prediction. A state's shares are as the DFT code divides it among the atoms, and another division would give other shares.", "zero_of_the_shifts": "The blank only adds HfO₂ to HfO₂, which should shift nothing, yet its vacuum step lies 0.26 ± 0.05 V from that of the stack with no layer, for an unknown cause. So the zero of these shifts is unsure by about that much, and those from the blank were mostly more negative than the measured ones.", "threshold_shift_of_all_cells_V": {"mean": -0.467, "standard_error": 0.073, "cells": 119, "mean_from_the_stack_with_no_layer": -0.19}, "r2SCAN": {"vacuum_step_hafnia_less_silica_eV": -1.558, "slab_gap_eV": 1.8, "highest_filled_state_shares": {"Si": 0.0, "O": 0.95, "Hf": 0.05, "U": 0.0, "P": 0.0}, "lowest_empty_state_shares": {"Si": 0.0, "O": 0.09, "Hf": 0.0, "U": 0.91, "P": 0.0}, "threshold_shift_V": 0.707, "largest_force_left_eV_per_angstrom": 1.884, "dopants": {"P": {"effective_coordination_number": 3.95, "oxygen_bond_angstrom": 1.544, "share_of_its_oxygens_on_Si": 0.0, "share_of_its_oxygens_on_Hf": 0.69}, "U": {"effective_coordination_number": 2.94, "oxygen_bond_angstrom": 1.894, "share_of_its_oxygens_on_Si": 0.15, "share_of_its_oxygens_on_Hf": 0.23}}, "Si_O_Si_bridges": 47, "oxygens_on_one_Si": 2, "O_O_bonds": 0}, "structure_from_the_learned_potentials": {"cell_angstrom": [10.5, 10.5, 31.0], "elements": "Si O Si O O O O O O Si O O O O Si Si O Si O Si O O O O Si O Si Si O O Si O O Si Si Si O O O Si O Si O O O Si Si Si Si O O O O O O O O O O O Si Si O O Si O O Si O O O O O O O Hf Hf O O Hf O O O Hf O O Hf O Hf O O Hf O Hf O O Hf Hf O O Hf O O Hf O O O O Hf Hf Hf O O O O O Hf O Hf O O O O O O O O Hf Hf O O O Hf Hf Hf O O O O O O Hf Hf O O U O O U O O P O O O P U P O O P O U O O O O O O O O O O O", "tags": "000101000011010100011110011110011111011001010010000110010001110111100011112121111121212121212111112212112121222211122122222112111221221212221222111111111111111111111111111111", "positions_angstrom": [[9.522, 5.212, 6.664], [1.116, 10.161, 7.874], [8.882, 2.516, 6.657], [1.438, 9.899, 11.926], [2.77, 6.05, 5.831], [8.182, 2.821, 12.647], [8.828, 3.955, 5.88], [6.67, 3.954, 9.23], [2.35, 8.626, 5.949], [1.227, 9.735, 6.284], [10.112, 5.476, 17.458], [9.08, 5.448, 12.68], [7.623, 1.512, 6.39], [4.585, 8.34, 10.274], [9.323, 7.994, 6.603], [3.399, 4.424, 9.435], [2.025, 3.406, 5.569], [4.542, 7.228, 9.114], [2.175, 1.933, 7.619], [2.603, 0.454, 11.499], [8.512, 1.14, 10.728], [0.172, 1.257, 9.397], [2.328, 1.928, 12.042], [5.944, 7.46, 8.295], [6.15, 8.318, 6.915], [4.006, 10.312, 11.978], [9.367, 6.971, 12.181], [10.199, 7.986, 9.671], [2.746, 0.574, 9.876], [8.635, 5.38, 8.031], [1.447, 2.0, 6.162], [5.7, 8.5, 12.66], [6.164, 2.031, 11.17], [7.128, 9.04, 13.231], [9.183, 3.961, 12.011], [1.784, 3.467, 11.933], [1.71, 0.561, 5.441], [4.288, 3.114, 9.714], [2.568, 3.081, 17.645], [3.375, 7.465, 6.399], [9.518, 6.581, 5.821], [7.516, 1.497, 11.929], [7.717, 8.217, 6.496], [4.27, 5.764, 9.753], [3.365, 7.484, 8.025], [2.111, 4.739, 6.545], [1.515, 8.262, 11.794], [8.258, 4.146, 9.006], [6.875, 0.624, 7.556], [3.033, 4.495, 7.84], [9.944, 7.774, 8.109], [7.293, 0.155, 12.862], [0.187, 3.406, 12.08], [5.924, 9.937, 7.008], [8.842, 2.826, 8.255], [9.685, 9.44, 10.105], [4.935, 7.755, 5.944], [0.576, 4.932, 7.043], [10.242, 9.147, 5.915], [1.247, 7.881, 10.212], [9.264, 0.381, 9.547], [5.814, 2.64, 9.698], [5.98, 1.523, 8.548], [9.367, 6.915, 10.551], [4.357, 8.726, 11.826], [8.903, 4.198, 10.447], [8.299, 8.108, 12.6], [1.67, 0.915, 8.772], [10.326, 1.927, 6.285], [8.086, 10.448, 8.401], [2.188, 4.223, 10.526], [3.025, 7.872, 12.274], [10.28, 6.074, 19.982], [1.417, 3.739, 21.219], [1.55, 4.848, 25.554], [10.168, 7.751, 21.368], [8.556, 6.292, 24.024], [6.775, 7.274, 19.641], [1.487, 8.983, 21.641], [10.262, 2.5, 21.521], [3.489, 4.193, 19.937], [9.311, 6.386, 15.278], [6.798, 2.457, 23.548], [1.516, 10.437, 20.233], [1.544, 2.404, 25.491], [4.707, 5.26, 17.98], [3.299, 3.7, 25.13], [8.475, 6.615, 21.933], [6.8, 3.707, 25.135], [3.232, 9.392, 19.867], [5.053, 10.098, 25.551], [4.799, 0.199, 20.026], [10.297, 7.7, 23.533], [3.478, 2.737, 21.412], [1.393, 1.18, 21.903], [4.542, 6.71, 15.606], [6.982, 2.733, 21.044], [3.405, 8.055, 21.456], [6.803, 10.427, 23.737], [8.556, 10.104, 25.549], [10.134, 9.251, 17.735], [3.303, 5.171, 23.739], [3.02, 1.377, 20.017], [6.999, 8.1, 21.576], [10.3, 10.426, 23.727], [5.272, 3.855, 21.618], [3.298, 2.45, 23.543], [8.919, 3.775, 20.774], [5.054, 1.041, 24.029], [10.303, 8.953, 25.117], [1.551, 1.038, 24.016], [10.292, 2.454, 23.537], [6.081, 2.804, 17.055], [2.579, 0.91, 15.834], [8.207, 8.41, 17.867], [8.552, 2.412, 25.5], [5.054, 6.289, 24.027], [9.292, 0.606, 17.606], [3.305, 8.952, 25.121], [6.814, 7.705, 23.542], [3.307, 7.698, 23.538], [3.305, 10.423, 23.73], [5.047, 4.85, 25.559], [7.145, 8.643, 14.811], [6.411, 9.693, 19.114], [1.553, 7.656, 25.486], [5.0, 1.252, 21.838], [1.771, 5.44, 20.17], [8.807, 4.898, 18.988], [8.563, 7.661, 25.499], [6.802, 5.177, 23.745], [5.808, 7.905, 17.43], [8.551, 1.045, 24.022], [1.552, 6.284, 24.02], [5.163, 5.375, 20.221], [5.046, 2.407, 25.504], [4.046, 0.512, 17.799], [5.058, 7.657, 25.497], [8.552, 4.855, 25.555], [10.302, 5.171, 23.735], [5.171, 6.592, 21.881], [6.808, 8.954, 25.127], [10.299, 3.701, 25.126], [1.554, 10.098, 25.541], [5.19, 9.149, 21.44], [2.041, 3.349, 15.278], [0.102, 8.903, 19.543], [5.423, 2.156, 19.567], [7.087, 6.674, 15.717], [7.842, 1.581, 19.434], [0.358, 7.505, 12.646], [2.829, 10.457, 16.992], [2.357, 4.106, 13.297], [0.351, 2.866, 15.146], [1.516, 10.382, 17.901], [9.154, 1.668, 18.703], [4.448, 2.93, 17.745], [6.789, 8.36, 18.5], [0.343, 7.761, 16.61], [9.376, 3.094, 18.177], [0.008, 6.264, 16.219], [3.834, 3.724, 15.551], [3.518, 6.779, 17.118], [3.523, 6.739, 19.962], [1.672, 6.501, 21.839], [10.352, 1.368, 19.721], [8.489, 1.531, 21.957], [7.538, 5.683, 17.322], [3.103, 8.979, 16.643], [1.296, 5.647, 15.619], [8.659, 9.074, 21.35], [2.06, 6.178, 18.145], [6.896, 4.474, 19.693], [6.665, 5.816, 14.196]]}, "structure_after_r2SCAN": {"cell_angstrom": [10.5, 10.5, 31.0], "elements": "Si O Si O O O O O O Si O O O O Si Si O Si O Si O O O O Si O Si Si O O Si O O Si Si Si O O O Si O Si O O O Si Si Si Si O O O O O O O O O O O Si Si O O Si O O Si O O O O O O O Hf Hf O O Hf O O O Hf O O Hf O Hf O O Hf O Hf O O Hf Hf O O Hf O O Hf O O O O Hf Hf Hf O O O O O Hf O Hf O O O O O O O O Hf Hf O O O Hf Hf Hf O O O O O O Hf Hf O O U O O U O O P O O O P U P O O P O U O O O O O O O O O O O", "tags": "000101000011010100011110011110011111011001010010000110010001110111100011112121111121212121212111112212112121222211122122222112111221221212221222111111111111111111111111111111", "positions_angstrom": [[9.522, 5.212, 6.664], [1.116, 10.161, 7.874], [8.882, 2.516, 6.657], [1.445, 9.981, 11.961], [2.77, 6.05, 5.831], [8.194, 2.907, 12.624], [8.828, 3.955, 5.88], [6.67, 3.954, 9.23], [2.35, 8.626, 5.949], [1.227, 9.735, 6.284], [10.598, 7.068, 17.695], [9.048, 5.529, 12.703], [7.623, 1.512, 6.39], [4.556, 8.358, 10.267], [9.323, 7.994, 6.603], [3.39, 4.439, 9.425], [2.025, 3.406, 5.569], [4.542, 7.228, 9.114], [2.175, 1.933, 7.619], [2.609, 0.543, 11.526], [8.508, 1.26, 10.658], [0.176, 1.274, 9.381], [2.357, 2.031, 12.069], [5.944, 7.46, 8.295], [6.15, 8.318, 6.915], [4.01, 10.373, 11.978], [9.364, 7.051, 12.204], [10.19, 8.04, 9.672], [2.733, 0.619, 9.9], [8.635, 5.38, 8.031], [1.447, 2.0, 6.162], [5.747, 8.582, 12.606], [6.15, 2.104, 11.163], [7.147, 9.179, 13.196], [9.2, 4.051, 12.01], [1.798, 3.556, 11.923], [1.71, 0.561, 5.441], [4.269, 3.124, 9.698], [2.721, 4.996, 17.51], [3.375, 7.465, 6.399], [9.518, 6.581, 5.821], [7.528, 1.601, 11.874], [7.717, 8.217, 6.496], [4.271, 5.77, 9.761], [3.365, 7.484, 8.025], [2.111, 4.739, 6.545], [1.519, 8.345, 11.801], [8.258, 4.146, 9.006], [6.875, 0.624, 7.556], [3.033, 4.495, 7.84], [9.944, 7.774, 8.109], [7.322, 0.259, 12.768], [0.207, 3.507, 12.15], [5.924, 9.937, 7.008], [8.842, 2.826, 8.255], [9.662, 9.486, 10.119], [4.935, 7.755, 5.944], [0.576, 4.932, 7.043], [10.242, 9.147, 5.915], [1.24, 7.966, 10.223], [9.258, 0.421, 9.529], [5.794, 2.656, 9.677], [5.98, 1.523, 8.548], [9.364, 6.981, 10.576], [4.37, 8.789, 11.816], [8.938, 4.256, 10.438], [8.318, 8.187, 12.657], [1.67, 0.915, 8.772], [10.326, 1.927, 6.285], [8.086, 10.448, 8.401], [2.149, 4.248, 10.477], [3.03, 7.946, 12.296], [10.597, 7.992, 20.045], [1.746, 5.644, 21.134], [1.858, 6.786, 25.554], [10.437, 9.652, 21.368], [8.863, 8.231, 24.024], [6.826, 9.145, 19.647], [1.764, 10.903, 21.632], [10.563, 4.362, 21.534], [3.827, 6.078, 19.777], [9.467, 7.47, 15.494], [7.106, 4.395, 23.548], [1.769, 12.298, 20.184], [1.851, 4.342, 25.491], [4.789, 7.05, 17.397], [3.606, 5.638, 25.13], [8.749, 8.516, 21.912], [7.108, 5.645, 25.134], [3.486, 11.262, 19.835], [5.361, 12.036, 25.55], [5.058, 2.063, 19.898], [10.604, 9.638, 23.533], [3.667, 4.628, 21.34], [1.75, 3.118, 21.881], [4.312, 8.519, 15.127], [7.152, 4.53, 21.157], [3.68, 9.968, 21.448], [7.111, 12.365, 23.737], [8.863, 12.043, 25.548], [10.24, 10.946, 17.749], [3.611, 7.109, 23.738], [3.289, 3.241, 19.956], [7.258, 9.99, 21.55], [10.607, 12.364, 23.726], [5.428, 5.754, 21.684], [3.605, 4.388, 23.542], [9.256, 5.69, 20.921], [5.361, 2.98, 24.028], [10.61, 10.892, 25.116], [1.858, 2.976, 24.015], [10.599, 4.392, 23.536], [6.327, 4.964, 17.058], [2.522, 2.676, 15.762], [8.364, 10.233, 17.988], [8.859, 4.35, 25.5], [5.361, 8.227, 24.027], [9.431, 2.338, 17.72], [3.612, 10.89, 25.12], [7.121, 9.643, 23.542], [3.614, 9.636, 23.538], [3.612, 12.361, 23.73], [5.355, 6.788, 25.558], [7.194, 9.076, 14.809], [6.348, 11.438, 18.758], [1.86, 9.595, 25.486], [5.392, 3.194, 21.734], [2.086, 7.381, 20.115], [9.145, 6.696, 19.192], [8.87, 9.599, 25.498], [7.11, 7.116, 23.744], [6.071, 9.415, 17.249], [8.858, 2.984, 24.022], [1.86, 8.222, 24.02], [5.465, 7.265, 20.346], [5.353, 4.345, 25.504], [4.148, 2.439, 17.637], [5.366, 9.596, 25.496], [8.86, 6.793, 25.555], [10.609, 7.11, 23.734], [5.496, 8.511, 21.933], [7.116, 10.893, 25.126], [10.606, 5.639, 25.126], [1.861, 12.036, 25.541], [5.485, 11.077, 21.364], [2.191, 4.839, 15.148], [0.338, 10.733, 19.537], [5.634, 4.049, 19.405], [7.114, 7.336, 16.007], [8.006, 3.292, 19.604], [0.379, 7.552, 12.657], [2.928, 12.29, 16.928], [2.419, 4.404, 13.16], [0.445, 4.612, 15.129], [1.683, 12.162, 17.892], [9.286, 3.407, 18.805], [4.607, 4.859, 17.699], [6.871, 10.069, 18.35], [0.28, 9.363, 16.592], [9.422, 4.84, 18.276], [0.171, 7.793, 16.353], [4.019, 5.092, 15.336], [3.479, 8.647, 16.696], [3.834, 8.564, 20.043], [1.978, 8.403, 21.827], [10.554, 3.183, 19.767], [8.799, 3.418, 21.994], [7.961, 7.636, 17.741], [3.264, 10.845, 16.504], [1.559, 7.374, 15.726], [8.906, 10.969, 21.31], [2.375, 8.383, 18.145], [7.161, 6.275, 19.851], [6.457, 6.512, 14.583]]}, "run_times": ["melt and quench of 2 cells with the learned potential PET-MAD, 64 runs (174 atoms): 2,369 to 5,615 s each on 4 vCPUs (AMD EPYC, Intel Xeon).", "r²SCAN relaxation, 128 runs (174 atoms): 483 to 8,116 s each on 16 vCPUs (AMD EPYC, Intel Xeon).", "HSE06 single point, 4 runs (174 atoms): 619 to 844 s each on 16 vCPUs (AMD EPYC)."]}